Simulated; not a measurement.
{"formula": "CaPtIrO6", "space_group": "P-31c", "property": "lattice thermal conductivity", "of": {"temperature_K": 300}, "method": {"name": "the phonons' Boltzmann equation with three-phonon, four-phonon and isotope scattering but none by spins, and wave-like tunnelling between branches, on forces from r²SCAN", "program": "The DFT code, phono3py 4.13 and FourPhonon 1.3, with our own scripts for the force constants", "known_error": "In our test of r²SCAN near 300 K on 44 crystals that are bonded in three dimensions, it lay typically 13% above single crystals' measured values and 50% above polycrystals', and one in ten was off by a factor of 2. None of those was a metal or a magnet, or held hydrogen."}, "notes": ["The conductivity is a mean over directions, for the perfect lattice as it is at 0 K, whether or not that survives to this temperature.", "The force constants were fitted to the forces in 76 randomly displaced supercells, with Born charges found by perturbation theory with PBEsol+U, on the crystal as relaxed in that, with a U of 2.5 eV on Ir.", "The forces are those of the antiferromagnetic state that was calculated, at 0 K. Heat that the spins carry is left out, and so is their scattering of phonons. That scattering would lower the lattice's part, above all where the spins are disordered. In our test at 300 K, MnF₂, MnO and MnTe, and NiO and Fe₂O₃ with a U, came out at 0.7 to 1.4 times their measured conductivities, but Cr₂O₃ at 3.4 times.", "The strongest bonds set the cubic forces' share, which says little of a loosely held atom.", "The carriers' medians are weighted by the heat that each mode carries, and that of the free path needn't be the product of the other two. These medians follow whichever modes still carry the heat, so more scattering can raise them.", "The carriers' speed along a direction is only its part that way, and the figures that name no direction are of the mean.", "Branches are counted from the lowest at each wavevector.", "The phonons' mesh has 405 wavevectors, and a listed mode's share of the heat is that of all its equivalent wavevectors together. The modes nearest Γ also stand for the longer waves that the mesh misses, so their shares, and those of the lowest frequencies, depend on the mesh.", "Tunnelling between branches is in the conductivity, and is left out of the shares of the heat and of the medians.", "The crystal is taken as perfectly ordered, and any mixing of its elements on one kind of site, as in a solid solution, would usually lower the conductivity, and greatly if their masses differ widely.", "The heat capacity and the diffusivity too are the vibrations' alone.", "Wavevectors q are in the reciprocal axes of the conventional cell.", "The values leave out spin–orbit coupling.", "The remaining notes are on the crystal's structure and ground state.", "The magnetic orders were compared without spin–orbit coupling, which is strong on Ir, and can change which is lowest.", "r²SCAN can choose the wrong magnetic order, or give one to a crystal that really has none."], "caution": "The crystal's structure or ground state is in some doubt; see the notes after the results.", "structure": {"cell": {"a": 5.213, "c": 9.876}, "sites": [["Ca", "2b", 0, 0, 0], ["Pt", "2c", "1/3", "2/3", 0.25], ["Ir", "2d", "2/3", "1/3", 0.25], ["O", "12i", 0.0083, 0.3682, 0.6434]], "relaxed_in": "r²SCAN", "starting_structure": "a calculated one from the Alexandria database"}, "values": {"conductivity_W_per_m_K": 13, "conductivity_by_axis_W_per_m_K": {"a": 17, "b": 17, "c": 4.4}, "isotopically_pure_conductivity_W_per_m_K": 13, "conductivity_in_100_nm_grains_W_per_m_K": 8.4, "conductivity_by_axis_within_one_100_nm_grain_W_per_m_K": {"a": 11, "b": 11, "c": 2.9}, "frequency_below_which_heat_is_carried_in_100_nm_grains_cm-1": {"50%": 97, "90%": 178}, "percent_of_heat_by_the_lowest_three_branches_in_100_nm_grains": 34, "lattice_thermal_diffusivity_mm2_per_s": 5.2, "isochoric_heat_capacity_MJ_per_m3_K": 2.39, "heat_carriers": {"median_free_path_nm": 35, "median_speed_km_per_s": 2.4, "median_lifetime_ps": 15, "percent_of_heat_capacity_that_carries_half_the_heat": 3.7}, "heat_carriers_along_the_best_direction": {"median_speed_km_per_s": 2.1, "median_lifetime_ps": 15, "percent_of_heat_capacity_that_carries_half_the_heat": 2.2}, "heat_carriers_along_the_worst_direction": {"median_speed_km_per_s": 1.3, "median_lifetime_ps": 19, "percent_of_heat_capacity_that_carries_half_the_heat": 0.71}, "frequency_below_which_heat_is_carried_cm-1": {"50%": 88, "90%": 150}, "percent_of_heat_by_frequency_cm-1": {"0 to 40": 14, "40 to 60": 16, "60 to 80": 17, "80 to 100": 12, "100 to 120": 15, "120 to 140": 12, "140 to 160": 5, "160 to 180": 2, "180 to 200": 2, "over 200": 5}, "percent_of_heat_by_branch": {"1": 13, "2": 12, "3": 18, "4": 4, "5": 15, "6": 13, "7 to 54": 26}, "modes_that_carry_the_most_heat": [{"branch": 3, "at": "q = (1/9, 0, 0)", "equivalent_wavevectors": 6, "frequency_cm-1": 45, "speed_km_per_s": 5.4, "lifetime_ps": 51, "percent_of_heat": 6.2}, {"branch": 3, "at": "q = (1/9, 0, 1/5)", "equivalent_wavevectors": 12, "frequency_cm-1": 51, "speed_km_per_s": 4.7, "lifetime_ps": 19, "percent_of_heat": 2.8}, {"branch": 1, "at": "q = (1/9, 0, 1/5)", "equivalent_wavevectors": 12, "frequency_cm-1": 24, "speed_km_per_s": 2.2, "lifetime_ps": 63, "percent_of_heat": 2.1}, {"branch": 2, "at": "q = (1/9, 0, 1/5)", "equivalent_wavevectors": 12, "frequency_cm-1": 28, "speed_km_per_s": 2.6, "lifetime_ps": 40, "percent_of_heat": 1.8}, {"branch": 2, "at": "q = (1/9, 0, 0)", "equivalent_wavevectors": 6, "frequency_cm-1": 23, "speed_km_per_s": 2.8, "lifetime_ps": 47, "percent_of_heat": 1.5}, {"branch": 5, "at": "q = (1/9, 1/9, 0)", "equivalent_wavevectors": 6, "frequency_cm-1": 77, "speed_km_per_s": 5.0, "lifetime_ps": 19, "percent_of_heat": 1.4}, {"branch": 3, "at": "q = (0, 0, 1/5)", "equivalent_wavevectors": 2, "frequency_cm-1": 25, "speed_km_per_s": 3.5, "lifetime_ps": 90, "percent_of_heat": 1.4}, {"branch": 6, "at": "q = (2/9, 0, 1/5)", "equivalent_wavevectors": 12, "frequency_cm-1": 89, "speed_km_per_s": 4.4, "lifetime_ps": 13, "percent_of_heat": 1.3}], "heat_capacity_weighted_anharmonic_linewidth_percent_of_frequency": 0.86, "cubic_forces_at_classical_thermal_displacements_percent_of_harmonic": 14, "four_phonon_percent_of_heat_carrying_phonons_scattering": 4, "tunnelling_percent_of_conductivity": 2}, "ground_state": {"method": "r²SCAN", "program": "dft", "energy_above_hull_meV_per_atom": 11, "magnetic_order": "antiferromagnetic"}, "notes_on_the_results": {"notes": ["The conductivity would be 5% higher without four-phonon scattering, and unchanged in the relaxation-time approximation.", "Our own correction for the longest sound waves, which phono3py's mesh samples poorly, gives 8% of the conductivity.", "The grains' walls are taken to scatter every phonon. The conductivity in grains includes 0.30 W/(m K) of tunnelling, which was calculated again with the walls' scattering added to the modes' widths. The values by axis within one grain include tunnelling.", "By the fitted force constants, the lowest optical mode at Γ is 59 cm⁻¹, moving the atoms mostly perpendicular to c, with 42% of its kinetic energy on Pt, 40% on Ir and 18% on O; and the lowest mode of the waves that double the cell, at A, is 40 cm⁻¹, moving the atoms mostly perpendicular to c, with 39% of its kinetic energy on Pt, 38% on Ir and 18% on O. A mode can be low because its atoms are heavy, so these shares needn't show which atom is held most loosely.", "A separate calculation of its harmonic spectrum, by frozen waves, found no imaginary mode at its own wavevectors.", "The remaining notes are on the crystal's structure and ground state.", "Without a U, the gap in r²SCAN of a compound with moments on an open d shell can be several times too narrow."]}, "run_times": {"this_property": ["Drawing of randomly displaced supercells: 2 s on 4 vCPUs (AMD EPYC).", "r²SCAN single point, 82 runs (spin-polarised): from 14 s (54 atoms, 2×2×2 k-mesh) to 53 s (90 atoms, 8 k-points) on 16 vCPUs (AMD EPYC), summing to 44 min.", "PBEsol+U single point, 10 runs (18 atoms, spin-polarised): from 9 s (32 k-points, light settings) to 35 s (48 k-points) on 4 vCPUs (AMD EPYC), summing to 3.3 min.", "PBEsol+U search for the lowest filling of the orbitals, 2 runs (18 atoms, 12 k-points, spin-polarised, light settings): 7 to 8 s each on 4 vCPUs (AMD EPYC).", "PBEsol+U relaxation (18 atoms, 108 k-points, spin-polarised, 6 steps): 19 s on 16 vCPUs (AMD EPYC).", "PBEsol+U single point with band energies (18 atoms, 196 k-points, bands at 73 k-points, spin-polarised): 22 s on 16 vCPUs (AMD EPYC).", "PBEsol+U single point with band energies (18 atoms, 196 k-points, bands at 9 k-points, spin-polarised): 33 s on 4 vCPUs (AMD EPYC).", "PBEsol+U DFPT permittivity and Born charges with their ground state (18 atoms, 196 k-points, further k-points of its own for the field's response, spin-polarised): 77 s on 16 vCPUs (AMD EPYC).", "phono3py and FourPhonon, phonon Boltzmann transport with three-phonon scattering and randomly sampled four-phonon processes, after a fit of force constants to given forces (18 atoms, 405 three-phonon q-points): 3.8 min on 16 vCPUs (AMD EPYC).", "Together these used 13 vCPU-hours."]}}